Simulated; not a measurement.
{"formula": "Rb2Cr3As3", "space_group": "Amm2", "property": "plasma frequency and Fermi velocity", "method": {"name": "r²SCAN", "program": "The DFT code and BoltzTraP2 26.3.1", "known_error": "In our tests on 28 metals, its plasma frequencies missed the measured ones by 13% in the median and were mostly too high, most of all in the magnets Fe and FeSn, at 1.7 and 2.6 times the measured."}, "notes": ["BoltzTraP2 interpolated the bands from 616 irreducible k-points. The sums over the Fermi surface are at 300 K, without spin–orbit coupling. The plasma frequency is Drude's, unscreened. All electrons are taken to have one mean free path λ, which isn't calculated. Correlations that make electrons heavier are left out.", "These are the figures of the magnetic order that is given, and can change much with that order.", "The remaining notes are on the crystal's structure and ground state.", "r²SCAN puts the magnetic metals Cr, Fe and Co too low in energy beside many of their compounds, so one that has been made can seem unstable, most of all where that element is among its competing phases.", "r²SCAN can give a metal moments that are too large, or that the real one lacks, and can choose the wrong order.", "r²SCAN's large moments on Cr made several metals' volumes over 5% too large in our tests."], "caution": "Some of these results are doubtful; see the notes after them.", "structure": {"cell": {"a": 4.393, "b": 10.475, "c": 17.835}, "sites": [["Rb", "2a", 0, 0, 0], ["Rb", "2b", 0.5, 0, 0.2105], ["Rb", "4d", 0, 0.192, 0.8062], ["Cr", "2a", 0, 0, 0.621], ["Cr", "2b", 0.5, 0, 0.4574], ["Cr", "4d", 0, 0.143, 0.4916], ["Cr", "4e", 0.5, 0.147, 0.5905], ["As", "2a", 0, 0, 0.3771], ["As", "2b", 0.5, 0, 0.7023], ["As", "4d", 0, 0.2489, 0.6194], ["As", "4e", 0.5, 0.2463, 0.4604]], "relaxed_in": "r²SCAN", "starting_structure": "a calculated one from the Materials Cloud three-dimensional crystals database, as copied in the data set Massive Atomic Diversity"}, "values": {"plasma_frequency_eV": 1.4, "rms_fermi_velocity_1e5_m_per_s": 3.02, "resistivity_times_mean_free_path_1e-16_ohm_m2": 79.4, "lowest_plasma_frequency_eV": 0.2, "highest_plasma_frequency_eV": 2.28, "resistivity_times_mean_free_path_along_best_axis_1e-16_ohm_m2": 32.8, "resistivity_times_mean_free_path_along_worst_axis_1e-16_ohm_m2": null, "spin_polarisation_of_current_percent": -41}, "ground_state": {"method": "r²SCAN", "program": "dft", "energy_above_hull_meV_per_atom": 10, "magnetic_order": "ferrimagnetic"}, "notes_on_the_results": {"notes": ["The plasma frequency is 2.28 eV along a, 0.81 along b and 0.20 along c, with a root mean square of 1.40.", "The resistivity times λ is 32.8 × 10⁻¹⁶ Ω m² along a, 148 along b and 2000 along c, with a harmonic mean of 79.4. A product of over 999 isn't given as a value, since it is only rough, and the k-mesh's noise can make it far too low.", "The mean plasma frequency is 0.76 eV for the majority spin and 1.18 eV for the minority spin, which add in squares. In these sums the two spins have 0.09 and 0.12 states per eV and atom, with root-mean-square velocities of 2.47 and 3.39 × 10⁵ m/s. With one relaxation time, the current's spin polarisation is 41%, in favour of the minority spin.", "In this method it has few carriers, whose number rests on a slight overlap of the bands, so these figures are only rough.", "The remaining notes are on the crystal's structure and ground state.", "The crystal's relaxation began in space group P-6m2 with 16 atoms in the primitive cell, and didn't keep that symmetry.", "A non-collinear magnetic order, of which none was calculated, is likely to be lower."]}, "run_times": {"this_property": ["r²SCAN single point with band energies, 8 runs (16 atoms, 210 k-points, spin-polarised): from 66 s (bands at 42 k-points) to 4.7 min (bands at 320 k-points) on 16 vCPUs (AMD EPYC), summing to 24 min.", "BoltzTraP2, band interpolation and Boltzmann transport, 4 runs (16 atoms, 13 bands): from 3 s (100 irreducible k-points) to 5 s (616 irreducible k-points) on 4 vCPUs (AMD EPYC), summing to 16 s.", "Together these used 6.4 vCPU-hours."]}}